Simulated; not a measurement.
{"formula": "Rb2CuVS4", "space_group": "Fddd", "property": "vacancy", "of": {"defect": "S vacancy", "charge": 0}, "method": {"name": "r²SCAN+rVV10 supercell, relaxed in a fixed cell", "program": "dft", "known_error": "In 25 pure metals the vacancy's energy was 0.3 eV from the measured one on average and up to 1.1 eV off, and five vacancies other than O's in compounds with a gap were 0.2 to 1.1 eV too low; no alloy or metallic compound was checked, and of magnetic compounds only two oxides, whose O vacancies were 0.3 and 0.9 eV too high."}, "notes": ["It is in a supercell of 64 atoms that repeats every 10.8 Å.", "In the compound the chemical potential of S is at most its element's, and wherever it is lower, the vacancy costs less by as much.", "Only the neutral defect was calculated, though in a crystal with a gap a charged one may cost less.", "The remaining notes are on the crystal's structure and ground state.", "r²SCAN+rVV10 puts Cu's and Ag's filled d levels too high, so such a compound's gap is typically 0.6 to 1.1 eV too narrow, and can close."], "values": {"formation_energy_with_its_atom_put_in_its_element_eV": 3.19, "the_same_with_no_atom_moved_eV": 3.55, "element_as": "orthorhombic S₈ (space group Fddd)", "change_of_net_moment_muB": 0.0}, "structure": {"origin_choice": 2, "cell": {"a": 5.405, "b": 13.221, "c": 23.186}, "sites": [["Rb", "16g", 0.125, 0.125, 0.4462], ["Cu", "8a", 0.125, 0.125, 0.125], ["V", "8b", 0.125, 0.125, 0.625], ["S", "32h", 0.1073, 0.2801, 0.9286]], "relaxed_in": "r²SCAN+rVV10", "starting_structure": "a measured one from the Crystallography Open Database"}, "ground_state": {"method": "r²SCAN+rVV10", "program": "dft", "energy_above_hull_meV_per_atom": 0, "magnetic_order": "none"}, "notes_on_the_results": {"notes": ["Relaxing moves the nearest atoms: 1 V by 0.25 Å outwards; 1 Cu by 0.02 Å outwards.", "The crystal's gap in r²SCAN+rVV10 is 1.45 eV, and the vacancy leaves 2.0 electrons in it, about 0.7 eV above the valence band.", "A learned potential (PET-OMat) gave DFT its first guess, and found no other low minimum by pushing the atoms around this vacancy."]}, "run_times": {"this_property": ["The learned potential PET-OMat, relaxations of a supercell with a vacancy (63 atoms, 1 defect position): 38 s on 16 vCPUs (AMD EPYC).", "r²SCAN+rVV10 relaxation in a fixed cell, 2 runs (6 k-points): 29 s (64 atoms, 5 steps) and 44 s (63 atoms, 8 steps) on 16 vCPUs (AMD EPYC).", "r²SCAN+rVV10 single point, 3 runs (63 atoms): from 22 s (6 k-points) to 66 s (6 k-points, spin-polarised) on 16 vCPUs (AMD EPYC), summing to 2.0 min.", "r²SCAN+rVV10 single point, 2 runs (16 atoms): 16 s (48 k-points) and 19 s (24 k-points) on 4 vCPUs (AMD EPYC).", "Together these used 65 vCPU-minutes.", "Its runs, timed or not, include those on the perfect crystal, but not any shared ones behind its element's energy."]}}